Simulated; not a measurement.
{"fragment": "SiN(C(CH3)(NCH(CH3)2))(CH(CH3)2)", "formula": "SiC8H17N2", "face": "Co(0001)", "about": "Part of a network of reactions for the thermal atomic layer deposition of Co on itself. The slab was cut from the crystal at rev-vdW-DF2's lattice (a = 2.478, c = 4.003 Å), and is 6.0 Å thick, with its lowest 50% of atoms held. It's a magnet in rev-vdW-DF2, with up to 1.7 μB on an atom, and the learned potentials that proposed its structures take no spin. In rev-vdW-DF2's tests of this slab with Cl, CO and an adatom, a finer k-mesh than the energies' moved an energy of adsorption by up to 0.02 eV (1.2%), a wider cell (where the site was the same) by 0.01 eV (0.7%), and more held layers by 0.02 eV (0.9%), where the percentages are of those energies' mean size. r²SCAN+rVV10 makes the clean slab a stronger magnet than rev-vdW-DF2 does (1.80 μB an atom against 1.67), and can stand apart on it: counted from CH₄ and H₂, it puts a C atom 0.67 eV higher, against at most 0.13 on the pure metals without spin.", "method": "Plane-wave PAW DFT. rev-vdW-DF2 made the structures and vibrations, from starts that learned potentials proposed, and r²SCAN+rVV10, optB88-vdW and RPBE are single points on those structures. optB88-vdW is close kin to rev-vdW-DF2, so their agreement shows little, and RPBE has no dispersion, so it binds large fragments too weakly. A star marks what is adsorbed. Each fragment is alone in its cell on a clean face, where a film that grows is crowded and rough. Energies are electronic, with no zero-point energy unless they say so. The slab is Co100, with its lowest 50 atoms held, in a cell of 1.33 nm² by 25 Å, with a dipole correction. Its k-mesh is 2×2 shifted for structures and 2×2 shifted for energies, which are extrapolated from a Gaussian smearing of 0.2 eV. Each energy had a search for lower electronic states. rev-vdW-DF2's also tested for a magnet, and the other methods have spin only where it found one. Free molecules and solids were relaxed in rev-vdW-DF2 too, in cells and meshes of their own, and each method has one cutoff for them and the slab. Atoms count as bonded within 1.22 times the sum of their covalent radii plus 0.1 Å, and hollows of different stacking aren't told apart. Wavenumbers are with the slab held still, so by the reduced mass the stretch of a bond to one of its atoms is too low, by up to about half where that atom is much the lighter.", "search": "The learned potential PET-MAD relaxed 112 starts, which were made by docking it at random sites. It then tried 96 changes to the lowest. Another learned potential relaxed 144 more starts. DFT relaxed 4 of the proposed structures.", "known_errors": ["Against 9 binding energies of H, O and small molecules on Ru, Rh and Ir, derived from measurements, the mean absolute error was 0.33 eV (29% of the mean size) in rev-vdW-DF2, 0.49 (43%) in r²SCAN+rVV10, 0.33 (29%) in optB88-vdW and 0.29 (25%) in RPBE. In rev-vdW-DF2, all of them were too strong. RPBE's error is mostly that of NH₃ and two alkanes, which it binds too weakly or not at all. In rev-vdW-DF2, 7 differences between them of over 0.2 eV (0.61 on average) were 25% off, and 100% had the right sign. So rev-vdW-DF2 missed our pass mark (0.2 eV and 25%, with differences under 50% off and 85% right in sign). Trends between faces are barely tested. No measured case had a halogen, a precursor or a large ligand, or was on Mo or a compound.", "A random 75 early fragments were searched again, about three times as hard and from another seed. In rev-vdW-DF2 that found a state over 0.1 eV lower (3% of a mean formation energy) in 6 of them, by at most 0.8 eV. The larger ones among them had had about 50 to 65 starts on PET-MAD, where later ones have 112."], "first_starts_that_became_something_else_on_PET-MAD": {"cyclo[C(CH3)(NCH(CH3)2)N(CH(CH3)2)Si]*": 7, "SiN(C(CH2)(NCH(CH3)2))(CH(CH3)2)* + H*": 5, "[CH3][CH]([CH3])[N]1[Si]2[N]([CH]([CH3])[CH3])[C]12[CH3]*": 4, "cyclo[C(CH3)N(CH(CH3)2)SiN(CH(CH3)2)]*": 2, "others": 1}, "formation_energy_eV": {"reaction": "8 CH4(g) + 2 NH3(g) + SiH4(g) → SiN(C(CH3)(NCH(CH3)2))(CH(CH3)2)* + 12.5 H2(g)", "rev-vdW-DF2": 4.67, "r²SCAN+rVV10": 5.47, "optB88-vdW": 4.54, "RPBE": 8.18, "range": "3.64 eV, 64% of their mean size (0.93 eV without RPBE)", "signs": "agree"}, "in_rev-vdW-DF2": {"bonded": "N to 1 Co; Si to 4 Co", "bonds_to_the_slab_Å": {"N6–Co(s)": [2.06], "Si18–Co(s)": [2.16, 2.16, 2.42, 2.42]}, "own_bonds_Å": {"C1–C5": 1.51, "C5–N6": 1.32, "N6–C7": 1.49, "C7–C9": 1.53, "C7–C13": 1.53, "C5–N17": 1.37, "N17–Si18": 1.76, "N17–C19": 1.49, "C19–C21": 1.53, "C19–C25": 1.53}, "bader_charge_e": 0.34, "bader_charges_e": {"C1": 0.02, "C5": 0.99, "N6": -1.09, "C7": 0.32, "C9": 0.01, "C13": 0.02, "N17": -1.44, "Si18": 1.05, "C19": 0.34, "C21": 0.02, "C25": 0.01}, "work_function_eV": {"clean": 5.22, "with_it": 3.64}, "d_band_centre_of_the_bonded_atoms_when_clean_eV": -1.39, "moment_of_the_cell_μB": {"clean": 165.6, "with_it": 163.68}, "largest_move_of_a_slab_atom_Å": 0.57, "wavenumbers_cm-1": "46 51 63 74 84 106 124 141 149 170 178 194 203 230 237 257 265 294 311 320 384 406 420 465 473 492 580 592 704 765 861 868 891 902 916 929 932 991 1008 1038 1101 1113 1117 1140 1162 1164 1233 1273 1300 1319 1337 1349 1354 1359 1370 1375 1414 1422 1426 1428 1432 1443 1444 1446 1451 1457 1503 2654 2924 2927 2936 2939 2956 2975 2990 2995 3000 3006 3008 3008 3012 3016 3019 3144", "poses_and_their_eV_above_it_on_the_structures_mesh": [["N to 1 Co; Si to 4 Co", 0.0], ["N to 1 Co; Si to 4 Co", 0.13], ["C to 1 Co; N to 2 Co; N to 1 Co; Si to 3 Co", 0.38], ["C to 1 Co; N to 2 Co; N to 1 Co; Si to 3 Co", 0.47]], "structure_Å": "C1 0.00 0.00 5.03; H2 0.01 0.96 5.56; H3 -0.96 -0.47 5.19; H4 0.77 -0.64 5.49; C5 0.30 0.20 3.57; N6 -0.52 -0.10 2.58; C7 -1.93 -0.48 2.89; H8 -2.40 -0.55 1.87; C9 -2.10 -1.90 3.42; H10 -3.15 -2.20 3.32; H11 -1.49 -2.60 2.83; H12 -1.82 -2.02 4.48; C13 -2.74 0.60 3.60; H14 -2.53 0.69 4.67; H15 -2.57 1.58 3.13; H16 -3.82 0.37 3.49; N17 1.52 0.76 3.27; Si18 1.82 1.04 1.56; C19 2.60 0.92 4.28; H20 2.13 1.06 5.26; C21 3.49 -0.33 4.31; H22 4.25 -0.23 5.10; H23 2.90 -1.23 4.51; H24 4.00 -0.46 3.35; C25 3.41 2.19 3.99; H26 2.77 3.08 3.95; H27 3.96 2.11 3.04; H28 4.16 2.33 4.79; Co(s) -0.10 -0.03 0.56; Co(s) 2.38 -0.23 -0.09; Co(s) 0.99 2.18 -0.07; Co(s) 3.48 2.02 0.09"}, "doubts": ["Some of these results are doubtful; see the notes after them."], "notes_on_the_results": {"doubts": ["It changes the cell's moment by -1.9 μB in rev-vdW-DF2, but by +0.8 in r²SCAN+rVV10, so their magnetic states may differ."]}, "run_times": ["a search for a fragment's poses with the learned potential PET-MAD (128 atoms): 1,567 s on 16 vCPUs (Intel Xeon).", "relaxations with a learned potential, and not DFT (128 atoms): 46 s on one shared H100.", "rev-vdW-DF2 relaxation of a slab, 5 runs (100 to 128 atoms): 225 to 2,221 s each on 16 vCPUs (AMD EPYC, Intel Xeon).", "rev-vdW-DF2 single point on a slab, with a search for lower electronic states, 3 runs (100 to 128 atoms): 309 to 685 s each on 16 vCPUs (AMD EPYC, Intel Xeon).", "r²SCAN+rVV10 single point on a slab, with a search for lower electronic states, 2 runs (100 to 128 atoms): 650 to 836 s each on 16 vCPUs (AMD EPYC, Intel Xeon).", "optB88-vdW single point on a slab, with a search for lower electronic states, 2 runs (100 to 128 atoms): 289 to 346 s each on 16 vCPUs (AMD EPYC).", "RPBE single point on a slab, with a search for lower electronic states, 2 runs (100 to 128 atoms): 297 to 659 s each on 16 vCPUs (AMD EPYC).", "rev-vdW-DF2 force constants of an adsorbate by finite differences in the DFT code, 5 runs (128 atoms): 1,998 to 5,358 s each on 16 vCPUs (AMD EPYC, Intel Xeon)."]}